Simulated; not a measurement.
{"formula": "Sc4Zr2Sn3C3", "space_group": "C2/c", "property": "orbital make-up of the electronic states", "method": {"name": "r²SCAN, with Löwdin's projections of the states", "program": "our DFT code", "known_error": "In our tests on 61 crystals, our DFT code and VASP agreed within 0.05 eV on a centre and 1 point on a share nine times in ten, but another choice of orbitals often changes a share by 10 to 60% of itself, and typically moves a centre by 0.1 eV, or by 0.3 for an early metal's d and 0.7 for a metal's p."}, "notes": ["Our DFT code projects the states on free atoms' orbitals, made orthogonal by Löwdin's method, and our own script averages over energy, so counts and shares are approximate.", "A shell's centre is the mean energy of the middle 80% of its filled states, over all its element's atoms, and its marks are the means around their 10% and 90% points. Its count includes its share of the bonds, so a formally empty shell has one too.", "Energies are from the Fermi level, and states are counted down to −17 eV. A shell may have gaps between its marks, so its centre is a mean and needn't be a level. Weight in a distant band can pull a mark far out, and the centre too.", "Densities of states are of both spins, and are converged to about 5%, except beside narrow peaks and in dips. Those at the Fermi level are averaged over about 0.1 eV, so beside a steep edge they take in its tail.", "The rest of the states lies in shells that aren't named, such as most elements' outer s, or in no orbital, as between the atoms. Most metals' empty p shells aren't projected on, so their neighbours' counts and shares take in part of that weight.", "The d shell of Sc is wide enough to take in part of the neighbours' states, so its weight in the filled states and at the Fermi level can be too high.", "These states are calculated without spin–orbit coupling, which would split Sn 5p.", "The remaining notes are on the crystal's structure and ground state.", "r²SCAN puts grey tin, the reference for Sn, about 0.1 eV per atom too far below white tin, the metal (against the real difference in Mehl et al., arXiv:2010.07168). So a metal's formation energy can be about 0.1 eV too high for each Sn atom, as our fit to measured intermetallics also finds, with a wide scatter. That changes its energy above the hull only where elemental Sn is a competing phase."], "structure": {"cell": {"a": 10.12, "b": 5.844, "c": 15.119, "beta": 102.93}, "sites": [["Sc", "8f", 0.111, 0.0796, 0.0833], ["Sc", "8f", 0.2203, 0.0856, 0.4167], ["Zr", "8f", 0.0579, 0.4146, 0.918], ["Sn", "4e", 0, 0.9154, 0.25], ["Sn", "8f", 0.1653, 0.4181, 0.2492], ["C", "4c", 0.25, 0.25, 0], ["C", "8f", 0.0806, 0.2581, 0.5]], "relaxed_in": "r²SCAN", "starting_structure": "a calculated one from the Open Quantum Materials Database"}, "values": {"filled_shells": {"Sc 3d": {"electrons_per_atom": 1.8, "centre_eV": null, "lower_mark_eV": null, "upper_mark_eV": -0.3}, "Zr 4d": {"electrons_per_atom": 2.9, "centre_eV": null, "lower_mark_eV": null, "upper_mark_eV": -0.5}, "Sn 5s": {"electrons_per_atom": 1.5, "centre_eV": -7.16, "lower_mark_eV": -9.4, "upper_mark_eV": -3.3}, "Sn 5p": {"electrons_per_atom": 2.9, "centre_eV": -2.48, "lower_mark_eV": null, "upper_mark_eV": -0.9}, "C 2p": {"electrons_per_atom": 3.4, "centre_eV": -2.56, "lower_mark_eV": -3.8, "upper_mark_eV": -1.6}}, "states_at_the_fermi_level_per_eV_per_atom": 0.3, "mean_states_per_eV_per_atom_in_ranges_from_the_fermi_level": {"−1.5 to 0 eV": 0.42, "−0.3 to 0 eV": 0.38, "0 to 0.3 eV": 0.27, "0 to 1.5 eV": 0.37}, "shares_at_the_fermi_level_percent": {"Sc 3d": 48, "Zr 4d": 29, "Sn 5p": 15, "C 2p": 3, "Sn 5s": 2, "the rest": 4}, "states_at_the_fermi_level_per_eV_per_atom_of_its_element": {"Sc 3d": 0.43, "Zr 4d": 0.51, "Sn 5s": 0.021, "Sn 5p": 0.18, "C 2p": 0.037}}, "ground_state": {"method": "r²SCAN", "program": "our DFT code", "energy_above_hull_meV_per_atom": 3, "magnetic_order": "none"}, "notes_on_the_results": {"notes": ["Part of Sc 3d lies far down, among the s bands, which pull its lower mark down to −7.0 eV, and can pull its centre too, which comes out at −2.15 eV, so neither is given as a value.", "Part of Zr 4d lies far down, among the s bands, which pull its lower mark down to −7.6 eV, and can pull its centre too, which comes out at −2.63 eV, so neither is given as a value.", "Part of Sn 5p lies far down, among the s bands, which pull its lower mark down to −6.3 eV, so that isn't given as a value.", "Within 1.5 eV of the Fermi level the density of states, per eV and atom and averaged over about 0.1 eV, is highest (1.06) at −1.40 eV. Within 1.5 eV of the Fermi level it is lowest (0.16) at −0.85 eV."]}, "run_times": {"this_property": ["Our DFT code, r²SCAN single point with density of states (24 atoms, 7×7×7 k-mesh, 13×13×13 k-mesh for the density of states): 4.6 min on 16 vCPUs (AMD EPYC)."]}}